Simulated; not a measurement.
{"defect": "Ga in place of Si", "place": "0.3 Å into the amorphous SiO₂ from interface 2, amorphous InGaZnO₄ over amorphous SiO₂", "stack": "amorphous SiO₂ on amorphous InGaZnO₄", "series": ["Ga on the Si site of amorphous SiO₂ in a stack of amorphous SiO₂ on amorphous InGaZnO₄, by its depth at interface 2, amorphous InGaZnO₄ over amorphous SiO₂"], "model": "The clean cell has 245 atoms and is 11.0 × 11.0 Å in the plane. It repeats 14 Å of amorphous InGaZnO₄ and 12 Å of amorphous SiO₂, with no vacuum. The periodic stack has 14 Å of amorphous InGaZnO₄ and 12 Å of amorphous SiO₂, with two abrupt interfaces and no hydrogen. Both glasses were melted and quenched together, with walls to keep their cations from mixing, on the learned potential NEP89, and then annealed on the learned potential PET-MAD, while a restraint kept the layers from polarising along the normal. This one was chosen from 8 that r²SCAN relaxed, by their energies, gaps, built-in fields and odd coordinations. r²SCAN aged it by keeping whichever of 644 local disturbances lowered it, and relaxed its atoms and its period at a fixed area. The disorder of so small a cell leaves a built-in field of about 0.6 V/nm in the amorphous SiO₂, in r²SCAN. It is one model of many possible local structures.", "method": "Plane-wave PAW DFT in our DFT code, with waves that fade out about a cutoff of 510 eV and end at 561, the one k-point (¼, ¼, ¼) and 0.01 eV of Gaussian smearing. The meta-GGA r²SCAN and the screened hybrid HSE06 each relaxed all the atoms, at a fixed lattice. The learned potential PET-MAD, which knows no charge, relaxed 48 starts near this site and proposed 10 forms. Rough neutral single points, and then the relaxed states' orbitals, suggested which charges could be stable with the Fermi level between about -1.1 and 4.2 eV on HSE06's scale below. No charge past ±4 was tried, nor past ±2 in a cell that differs from the clean one only by an O atom or an added H. r²SCAN relaxed the likeliest forms, and some that were built by rule, with the charge +1, 0 or −1. In each charge that it held, it also relaxed any new form among the lowest two that another learned potential found from those forms and 32 or more distortions. That search had two rounds, whose starts and forms are counted together, repeats included. The second had more and other distortions, and handed up to twice as many forms to r²SCAN. HSE06 relaxed the lowest of them and further starts, with the charge +1, 0 or −1. Each charge's lowest state was then solved again, in every functional, with a free spin and a search for lower electronic states. A charge counts only if it stays at the defect. Its periodic images are removed by this study's own solution of Komsa and Pasquarello's model, with a Gaussian charge and a fitted dipole between layers of calculated permittivity, lined up at the far atoms. As a check, HSE06 relaxed each state again in a cell of twice the area, without that search. A layer's band edges are calculated apart, in the same functional on a k-mesh, and lined up by the potential at its inner atoms. They are the bulk material's, and lack a thin layer's confinement, though a monolayer's are those of the lone sheet. A crystal's have r²SCAN's shift from spin–orbit coupling, which nothing else has, and a glass's lie in the tails of its bands. No energy has vibrations or temperature.", "known_errors": "Against 10 measured levels of dangling bonds at Si and SiC under SiO₂, HSE06 was 0.58 eV off on average (28% of the gap). That failed our check, as it did no better between like cases than predicting no change. On Si its +1/0 levels were on average 0.31 eV too low (28%), and its 0/−1 levels 0.13 eV too high (12%). On SiC those of a C adatom over a second-layer C, which may not be the measured centre, were 2.01 eV too high (62%). Against 46 measured levels of main-group defects in bulk crystals, placed in the middle of such stacks' channels, HSE06 gave a value for 43, and was 0.13 eV off on average (7% of the gap). That missed our marks, but beat predicting no change between like cases. Against 24 measured levels of transition metals placed likewise, HSE06 was 0.18 eV off on average (13% of the gap). That passed our check. Against 9 measured levels in insulators, which are less surely assigned, HSE06 gave a value for 7, and was 0.54 eV off on average (8% of the insulator's calculated gap), mostly too low. That missed our marks, but beat predicting no change between like cases. Against 36 measured valence offsets at insulators, HSE06 was 0.73 eV off on average (36% of their size), mostly too low. That missed our marks, but beat predicting no change between like cases. HSE06's isotropic hyperfine couplings were a median of 22% from 9 measured ones. That missed our marks, but beat predicting no change between like cases. This stack's HSE06 barrier for holes from amorphous InGaZnO₄ into amorphous SiO₂, as a mean over its interfaces, is 0.81 eV (51%) under one laboratory's measurement. A 4×4 k-mesh moved r²SCAN's formation energies of seven defects by up to 0.03 eV (about 1%) in a stack on Si that is 12 Å wide, and a Si vacancy's by 0.18 eV (about 5%) in one of 11 Å. The search for forms had one round unless the method says two, and it can miss a lower one, above all in a glass. After one round, a harder search put some charge over 0.1 eV lower in r²SCAN in 18 of 70 random defects, by 0.55 eV on average (19% of those formation energies) and up to 1.3. After two, a third round did so in 8 of 50 others, by 0.47 eV on average (23% of those formation energies) and up to 1.0. A state with fewer than two unpaired electrons had our DFT code's light search for lower electronic states, and its standard one lowered none of 180 such states. In 139 defects, VASP's r²SCAN levels on the same structures differed by 0.02 eV on average (0.8% of the first layer's HSE06 gap).", "notes": ["In HSE06's charge +1 the stack's own anions have bonded to each other (O90–O217), which takes two holes. A level that makes such a bond may be the stack's own, and the search reaches it beside only some defects.", "The defect may have further levels in its own layer's wider gap, since a charge whose orbital lies in the bands of amorphous InGaZnO₄ can't be kept on it here."], "conventions": "Edges, levels and orbitals count from each functional's own valence edge of amorphous InGaZnO₄, where that layer comes nearest to the defect. A formation energy has the Fermi level there, and exchanges atoms with α-Ga and Si. A solid element has its r²SCAN structure, a dense k-mesh, and no spin unless it's Cr, Mn, Fe, Co or Ni. A hybrid's energy for a metal is a doubtful zero, as the program often warned there of an unstable state, and its search lowered Co and Ni by 0.1 to 0.3 eV an atom. Atoms keep their numbers in the clean stack. The near atoms' places count from the defect's centre, with z across the layers. Each is at its periodic image nearest that, so a bond may cross the cell's edge. An IAO charge is an atom's charge in our DFT code's intrinsic atomic orbitals. A distortion includes any shift of whole layers against each other, which so small a cell can exaggerate.", "the_site_in_the_clean_stack_in_HSE06": {"atoms": [{"atom": "Si155", "bonds_angstrom": ["O 1.615", "O 1.620", "O 1.642", "O 1.654"], "bond_angles_degrees": [96.2, 105.1, 109.6, 111.1, 116.7, 117.8], "iao_charge": 1.76}]}, "band_edges_eV": {"HSE06": {"amorphous InGaZnO₄": {"valence": 0.0, "conduction": 2.62}, "amorphous SiO₂": {"valence": -1.14, "conduction": 6.33}}, "HISS": {"amorphous InGaZnO₄": {"valence": 0.0, "conduction": 3.55}, "amorphous SiO₂": {"valence": -1.3, "conduction": 7.24}}, "TASK": {"amorphous InGaZnO₄": {"valence": 0.0, "conduction": 2.47}, "amorphous SiO₂": {"valence": -1.36, "conduction": 7.14}}, "r²SCAN": {"amorphous InGaZnO₄": {"valence": 0.0, "conduction": 1.51}, "amorphous SiO₂": {"valence": -1.15, "conduction": 5.22}}}, "lowest held charges as the Fermi level rises through the gap of amorphous InGaZnO₄": {"HSE06": ["+1", "0", "−1"], "HISS": ["+1", "0", "−1"], "TASK": ["−1"], "r²SCAN": ["0", "−1"]}, "charge_transition_levels": [{"charges": "+1/0", "eV": {"HSE06": 0.52, "HISS": 0.95, "TASK": -0.9}, "against amorphous InGaZnO₄": {"in the gap": ["HSE06", "HISS"], "under the valence edge": ["TASK"]}, "in_HSE06": {"both_charges_can_be_the_lowest": true, "mass_weighted_distortion_angstrom_root_u": 7.7, "note": "The two charges differ in their bonds, so the distortion and any relaxation energy include that rebonding, which may have a barrier.", "from the edges of amorphous InGaZnO₄, eV": {"over_valence": 0.52, "under_conduction": 2.11}, "from the edges of amorphous SiO₂, eV": {"over_valence": 1.66, "under_conduction": 5.82}, "eV in a cell of twice the area": 0.49}}, {"charges": "0/−1", "eV": {"HSE06": 0.87, "HISS": 1.39, "TASK": -0.13, "r²SCAN": 0.09}, "against amorphous InGaZnO₄": {"in the gap": ["HSE06", "HISS", "r²SCAN"], "under the valence edge": ["TASK"]}, "in_HSE06": {"both_charges_can_be_the_lowest": true, "mass_weighted_distortion_angstrom_root_u": 4.9, "from the edges of amorphous InGaZnO₄, eV": {"over_valence": 0.87, "under_conduction": 1.75}, "from the edges of amorphous SiO₂, eV": {"over_valence": 2.01, "under_conduction": 5.46}, "at the fixed atoms of charge 0": {"vertical_level_eV": 2.49, "relaxation_energy_eV": 1.62}, "eV in a cell of twice the area": 0.94}}], "U = E(q+1) + E(q−1) − 2E(q), in eV, by q": {"0": {"HSE06": 0.36, "HISS": 0.44, "TASK": 0.77}}, "charge_states": [{"charge": "+1", "formation_energy_eV": {"HSE06": 4.48, "HISS": 4.14}, "in_HSE06": {"net_spin_moment_mu_B": 0, "atoms": [{"atom": "Ga246", "bonds_angstrom": {"O132": 1.741, "O228": 1.814, "O87": 1.823, "O90": 1.991}, "bond_angles_degrees": [84.1, 99.6, 104.2, 106.4, 132.7, 133.3], "iao_charge": 1.17}, {"atom": "In39", "bonds_angstrom": {"O228": 2.051, "O92": 2.06, "O117": 2.072, "O180": 2.08}, "bond_angles_degrees": [79.6, 98.0, 111.4, 115.3, 121.6, 125.6], "iao_charge": 1.25, "iao_charge_in_the_clean_stack": 1.26}, {"atom": "O90", "bonds_angstrom": {"O217": 1.445, "Ga246": 1.991}, "bond_angles_degrees": [117.4], "iao_charge": -0.44, "iao_charge_in_the_clean_stack": -0.99}, {"atom": "Zn59", "bonds_angstrom": {"O119": 1.943, "O95": 1.962, "O117": 2.042, "O222": 2.089}, "bond_angles_degrees": [87.0, 93.9, 106.1, 117.9, 118.6, 130.4], "iao_charge": 1.52, "iao_charge_in_the_clean_stack": 1.54}], "new_bonds_angstrom": {"O87–Ga246": 1.82, "O90–O217": 1.45, "O90–Ga246": 1.99, "O132–Ga246": 1.74, "O228–Ga246": 1.81}, "broken_bonds_angstrom": {"In39–O90": 2.52, "Zn59–O90": 3.06}, "largest_move_of_a_host_atom_angstrom": {"within 5 Å": 1.01, "beyond": 0.34}, "included_correction_for_periodic_images_eV": 0.08, "near_atoms_angstrom": {"Ga246": [-0.01, 0.01, -0.19], "O87": [0.78, -1.3, 0.8], "O228": [0.69, 1.55, 0.45], "O132": [-0.21, -0.64, -1.8], "O90": [-1.75, 0.97, -0.01], "O217": [-2.76, 0.71, -1.01], "Zn43": [2.8, -1.02, 0.89], "Ga8": [0.31, -3.0, 1.05], "In39": [-0.66, 2.88, 1.23], "O138": [3.15, 0.17, -0.61], "In21": [2.56, 2.18, -0.25], "Si163": [0.24, -0.86, -3.31], "O133": [-0.13, -0.33, 3.44], "O118": [-3.01, -2.11, -0.9], "Si152": [-3.72, -0.74, -0.44], "O134": [2.95, 0.1, 2.47], "O222": [-3.66, -0.54, 1.15], "O120": [-1.47, 2.5, -2.7], "O117": [-1.74, 2.19, 2.86], "Zn59": [-3.31, 0.9, 2.61], "O180": [-1.74, 4.28, 0.14], "O92": [0.59, 4.51, 1.38], "O119": [-2.99, -0.57, 3.84], "O95": [-5.12, 1.64, 2.51]}}, "change of HSE06's formation energy in a cell of twice the area, eV": 0.0}, {"charge": "0", "formation_energy_eV": {"HSE06": 5.0, "HISS": 5.09, "r²SCAN": 4.92}, "in_HSE06": {"net_spin_moment_mu_B": 1, "atoms": [{"atom": "Ga246", "bonds_angstrom": {"O132": 1.755, "O228": 1.821, "O87": 1.823, "O90": 1.941}, "bond_angles_degrees": [85.6, 108.4, 108.8, 114.2, 117.8, 120.8], "iao_charge": 1.16}, {"atom": "O90", "bonds_angstrom": {"Ga246": 1.941, "Zn59": 2.199, "In39": 2.347}, "bond_angles_degrees": [94.4, 97.9, 155.0], "iao_charge": -0.53, "iao_charge_in_the_clean_stack": -0.99}], "new_bonds_angstrom": {"O87–Ga246": 1.82, "O90–Ga246": 1.94, "O132–Ga246": 1.75, "O228–Ga246": 1.82}, "largest_move_of_a_host_atom_angstrom": {"within 5 Å": 0.3, "beyond": 0.19}, "hirshfeld_spins": {"O90": 0.82}, "hyperfine_couplings_MHz": [{"atom": "O90", "isotope": "O-17", "isotropic": -60.3, "principal_values": [-324.9, 70.9, 73.1]}, {"atom": "Ga246", "isotope": "Ga-69", "isotropic": -76.1, "principal_values": [-80.3, -75.5, -72.6]}, {"atom": "O217", "isotope": "O-17", "isotropic": -46.7, "principal_values": [-78.7, -30.8, -30.6]}, {"atom": "O117", "isotope": "O-17", "isotropic": -1.2, "principal_values": [-10.4, 3.4, 3.5]}], "localised_orbitals": [{"eV": 1.98, "spin": "down", "filling": 0.0, "share_on_the_near_atoms": 0.91, "largest_shares": {"O90": 0.74}}], "included_correction_for_periodic_images_eV": 0.0, "near_atoms_angstrom": {"Ga246": [0.0, 0.0, 0.0], "O132": [-0.23, -0.44, -1.68], "O228": [0.79, 1.58, 0.45], "O87": [0.88, -1.35, 0.85], "O90": [-1.59, 0.72, 0.86], "In39": [-0.62, 2.82, 1.28], "O138": [3.11, 0.1, -0.7], "Zn43": [2.9, -1.05, 0.83], "O217": [-2.97, 0.63, -1.09], "Ga8": [0.34, -3.05, 1.04], "Si163": [0.15, -0.79, -3.19], "In21": [2.63, 2.15, -0.29], "O133": [-0.06, -0.29, 3.44], "O118": [-3.03, -2.16, -0.89], "Si152": [-3.77, -0.73, -0.55], "O134": [3.07, 0.09, 2.4], "O120": [-1.58, 2.41, -2.68], "Zn59": [-3.16, 0.81, 2.39]}}, "change of HSE06's formation energy in a cell of twice the area, eV": -0.02}, {"charge": "−1", "formation_energy_eV": {"HSE06": 5.87, "HISS": 6.49, "r²SCAN": 5.01}, "in_HSE06": {"net_spin_moment_mu_B": 0, "atoms": [{"atom": "Ga246", "bonds_angstrom": {"O132": 1.788, "O90": 1.834, "O228": 1.838, "O87": 1.875}, "bond_angles_degrees": [88.7, 102.2, 104.6, 115.4, 122.1, 122.4], "iao_charge": 1.14}], "new_bonds_angstrom": {"O87–Ga246": 1.87, "O90–Ga246": 1.83, "O132–Ga246": 1.79, "O228–Ga246": 1.84}, "largest_move_of_a_host_atom_angstrom": {"within 5 Å": 0.39, "beyond": 0.16}, "included_correction_for_periodic_images_eV": 0.06, "near_atoms_angstrom": {"Ga246": [-0.13, 0.05, 0.11], "O132": [-0.19, -0.47, -1.6], "O87": [0.85, -1.33, 0.91], "O228": [0.85, 1.57, 0.44], "O90": [-1.56, 0.85, 0.95], "In39": [-0.66, 2.73, 1.27], "Zn43": [2.85, -1.06, 0.72], "O138": [3.08, 0.08, -0.79], "Si163": [0.13, -0.78, -3.12], "Ga8": [0.32, -3.04, 1.03], "O217": [-3.06, 0.54, -1.28], "In21": [2.65, 2.12, -0.3], "O133": [-0.02, -0.27, 3.53], "O134": [3.14, 0.09, 2.3], "O118": [-3.07, -2.22, -0.95], "Si152": [-3.81, -0.77, -0.64], "O120": [-1.64, 2.41, -2.71]}}, "change of HSE06's formation energy in a cell of twice the area, eV": 0.05, "higher_forms_without_the_electronic_search": {"r²SCAN": [{"eV_higher": 0.86, "net_spin_moment_mu_B": 0, "new_bonds_angstrom": {"Zn43–O218": 2.12, "Zn43–O232": 1.98, "Zn44–O87": 2.02, "Zn44–O228": 2.01, "O87–Ga246": 1.84, "O90–Ga246": 1.83, "O132–Ga246": 1.76, "O228–Ga246": 1.95}, "broken_bonds_angstrom": {"In35–O119": 2.7, "Zn43–O87": 3.64, "Zn43–O138": 3.75, "Zn44–O89": 3.9, "Zn44–O232": 3.63}}]}}], "to_add_to_HSE06's_formation_energies_eV": {"with Si from amorphous SiO₂ that is in equilibrium with the element O": -8.58}, "charges_tried_and_not_held": {"r²SCAN": {"+1": "a hole lay in the stack's own filled states, wholly or in part"}}, "agreement_of_the_functionals": {"formation_energies_of_one_sign": "3 of 3"}, "run_times": ["r²SCAN relaxation in our DFT code, 13 runs (245 atoms): 102 to 579 s each on 16 vCPUs (AMD EPYC, Intel Xeon).", "search of the defect's forms with the learned potential PET-MAD, 2 runs (245 atoms): 234 to 311 s each on 16 vCPUs (AMD EPYC).", "r²SCAN single point with a search for lower states in our DFT code, 3 runs (245 atoms): 126 to 1,003 s each on 16 vCPUs (AMD EPYC, Intel Xeon).", "r²SCAN rough single points on the proposed forms in our DFT code, 2 runs (245 atoms): 74 to 192 s each on 16 vCPUs (AMD EPYC, Intel Xeon 6975P-C).", "relaxations with a learned potential, and not DFT, 4 runs (245 atoms): 6 to 15 s each on one shared H100.", "HSE06 relaxation in our DFT code (245 atoms): 22 s on one H200.", "HSE06 single point with a search for lower states in our DFT code (245 atoms): 39 s on one H200.", "HSE06 relaxation in our DFT code (245 atoms): 2,174 s on 32 vCPUs (Intel Xeon).", "HSE06 relaxation in our DFT code, 2 runs (245 atoms): 352 to 2,189 s each on 16 vCPUs (AMD EPYC, Intel Xeon 6975P-C).", "HSE06 single point with a search for lower states in our DFT code, 5 runs (245 atoms): 682 to 2,405 s each on 32 vCPUs (AMD EPYC, AMD EPYC 9755, Intel Xeon).", "HISS single point with a search for lower states in our DFT code, 3 runs (245 atoms): 804 to 1,228 s each on 32 vCPUs (AMD EPYC, Intel Xeon).", "HISS single point with a search for lower states in our DFT code (245 atoms): 61 s on one H200.", "TASK single point with a search for lower states in our DFT code, 4 runs (245 atoms): 119 to 803 s each on 16 vCPUs (AMD EPYC, Intel Xeon).", "HSE06 relaxation in our DFT code, 4 runs (490 atoms): 27 to 95 s each on one H100."]}